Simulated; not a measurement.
{"formula": "SbPCl4F6", "space_group": "P4/n", "property": "band gap", "method": {"name": "HSE06, without phonons or spin–orbit coupling, but for the values that name the coupling", "program": "dft", "known_error": "In our tests on crystals of molecules or rare-gas atoms, HSE06's gap was 2 to 4.6 eV narrower than our G₀W₀'s and 3.8 narrower than one measured band gap, though 0.3 above one edge of absorption."}, "notes": ["The change that spin–orbit coupling makes to the gap is from HSE06 made self-consistent with it."], "values": {"band_gap_eV": 6.4, "gap_type": "indirect, but nearly direct", "valence_top_at": "Z", "conduction_bottom_at": "Γ", "least_direct_gap_eV": 6.42, "least_direct_gap_at": "Γ", "band_gap_with_spin_orbit_eV": 6.38, "least_direct_gap_with_spin_orbit_eV": 6.39}, "structure": {"origin_choice": 2, "cell": {"a": 8.397, "c": 6.456}, "sites": [["Sb", "2c", 0.25, 0.25, 0.3445], ["P", "2a", 0.25, 0.75, 0], ["Cl", "8g", 0.0682, 0.698, 0.1741], ["F", "2c", 0.25, 0.25, 0.0527], ["F", "2c", 0.25, 0.25, 0.6385], ["F", "8g", 0.0411, 0.3358, 0.3459]], "relaxed_in": "r²SCAN+rVV10", "starting_structure": "a measured one from the Crystallography Open Database"}, "ground_state": {"method": "r²SCAN+rVV10", "program": "dft", "energy_above_hull_meV_per_atom": 136, "band_gap_eV": 5.25, "band_gap_with_spin_orbit_eV": 5.23, "magnetic_order": "none"}, "notes_on_the_results": {"notes": ["The remaining notes are on the crystal's structure and ground state.", "Its volume ends 5% smaller than in the measured structure from which it began. The calculation leaves out thermal and zero-point expansion."]}, "run_times": {"this_property": ["HSE06 single point with band energies (24 atoms, 3×3×3 k-mesh, bands at 5 k-points): 33 s on 16 vCPUs (Intel Xeon).", "HSE06 single point (24 atoms, 8 k-points): 14 s on 16 vCPUs (Intel Xeon).", "HSE06+SOC single point (24 atoms, 8 k-points): 99 s on 16 vCPUs (Intel Xeon).", "Together these used 39 vCPU-minutes."]}}